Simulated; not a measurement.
{"formula": "Fe2Ni8In", "space_group": "C2/m", "property": "magnetocrystalline anisotropy and orbital moments", "method": {"name": "r²SCAN with spin–orbit coupling, in the projected form, by second variation, summed by tetrahedra", "program": "dft", "known_error": "On 20 ferromagnetic metals in our tests, given their measured structures and orders, it had the measured easy direction for 16 and the anisotropy constant within a factor of two for 10, but another order can reverse its sign. r²SCAN has no unique form for spins that can tilt. On 60 random magnets with small cells, in the DFT code but with smearing, older PAW data and coarser k-meshes, the spin–orbit part in its multicollinear form, which we trust less, differed from the projected form's by a median of 21%, and had the other sign for 6. In the projected form, second variation came within 10% of self-consistent runs for 56 of the 58 of those that had both."}, "notes": ["The anisotropy field is 2K/M, the magnetic hardness is √(K/μ₀M²), and the bound on the energy product is for a coercivity as large as that field.", "The anisotropy is for 0 K, and includes the dipolar energy. We haven't tested the orbital moments against measurements.", "An element's sites are numbered as they come in the structure.", "The remaining notes are on the crystal's structure and ground state.", "r²SCAN puts the magnetic metals Cr, Fe and Co too low in energy beside many of their compounds, so one that has been made can seem unstable, most of all where that element is among its competing phases.", "r²SCAN can give a metal moments that are too large, or that the real one lacks, and can choose the wrong order."], "structure": {"cell": {"a": 12.931, "b": 3.583, "c": 5.722, "beta": 106.09}, "sites": [["Fe", "4i", 0.2736, 0, 0.351], ["Ni", "4i", 0.095, 0, 0.469], ["Ni", "4i", 0.1852, 0, 0.9094], ["Ni", "4i", 0.354, 0, 0.7993], ["Ni", "4i", 0.4521, 0, 0.2879], ["In", "2a", 0, 0, 0]], "relaxed_in": "r²SCAN", "starting_structure": "a calculated one from the Alexandria database"}, "values": {"anisotropy_constant_MJ_per_m3": 0.22, "anisotropy_energy_meV_per_magnetic_atom": 0.017, "easy_axis": "[3 0 −4]", "hard_axis": "[0.33 0 1]", "direction_is_clear_of_the_k_point_error": true, "anisotropy_field_T": 0.56, "magnetic_hardness_parameter": 0.53, "bound_on_the_energy_product_kJ_per_m3": 190, "spin_magnetisation_T": 0.98, "orbital_moments_μB": {"spins along [3 0 −4]": {"Fe": 0.056, "Ni1": 0.046, "Ni2": 0.044, "Ni3": 0.039, "Ni4": 0.045}, "spins along b": {"Fe": 0.053, "Ni1": 0.042, "Ni2": 0.037, "Ni3": 0.038, "Ni4": 0.036}}}, "ground_state": {"method": "r²SCAN", "program": "dft", "energy_above_hull_meV_per_atom": 85, "magnetic_order": "ferromagnetic"}, "notes_on_the_results": {"notes": ["Spin–orbit coupling is added to the collinear state by second variation. In r²SCAN the spin moments within atomic spheres are Fe 3.11, Ni1 0.73, Ni2 0.66, Ni3 0.64, Ni4 0.59, In −0.03 μB. The magnetic atoms are taken to be those of Fe, Ni1, Ni2, Ni3 and Ni4.", "The easiest direction is [3 0 −4]. Spins along b cost 0.0172 meV per magnetic atom more, and along [0.33 0 1], the hardest, 0.0597. The barrier between the first two is K = 0.216 MJ/m³, to within about 0.014 from the k-points and how they are summed.", "In meV per magnetic atom, the energy along b less that along [3 0 −4] is made of +0.0207 from spin–orbit coupling in second variation with smearing, +0.0023 from removing the smearing and −0.0058 from the dipolar fields between the atoms (without a sample's shape). Half the change in each element's spin–orbit energy is Fe +0.0054, Ni +0.0146, In +0.0000. That splits what two elements cause together equally between them, and would add up to the first part if second order were exact.", "Orbital moments are means over a site's atoms, projected on orthogonalised (Löwdin) atomic orbitals, in second variation, and positive where parallel to the atom's spin.", "The dipolar part is summed over the spin density of the run without spin–orbit coupling. It leaves out each atom's field on itself, taking an atom to be all the points that lie nearest to it.", "In its projected form, r²SCAN sees the spin density only along the direction that is being tested, so a tilt of the spins away from that direction has no exchange field.", "The finest k-mesh has 2,688 points. The directions' energies are summed on it by tetrahedra, which have no smearing but converge more slowly with the k-mesh. The density, the spin and orbital moments and the elements' shares have a Gaussian smearing of 0.1 eV. The PAW data and the cutoff, of 561 eV, are the defaults of the DFT code."]}, "run_times": {"this_property": ["r²SCAN single point (11 atoms, 336 k-points, spin-polarised): 40 s on 8 vCPUs (Intel Xeon).", "NumPy and SciPy, dipolar sum over the spin density: 5 s on 8 vCPUs (Intel Xeon).", "r²SCAN single point with force-theorem magnetic anisotropy, continued from the converged state (11 atoms, 336 k-points, 2,688-point k-mesh for the non-self-consistent bands, spin-polarised): 8.1 min on 8 vCPUs (Intel Xeon).", "Together these used 71 vCPU-minutes."]}}